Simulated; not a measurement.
{"formula": "TiMoC2", "space_group": "R-3m", "property": "electric field gradients and quadrupole couplings", "method": {"name": "r²SCAN", "program": "dft", "known_error": "In our tests on 74 crystals, 83 quadrupole couplings of various elements lay typically 10% from the measured ones, and within 25% four times in five, though small ones can be far off."}, "notes": ["The gradients are for atoms at rest. Vzz is the tensor's principal value of largest size. A coupling is the size of eQVzz/h, for the isotope's tabulated quadrupole moment Q (Stone, IAEA, INDC(NDS)-0833, 2021)."], "caution": "Some of these results are doubtful; see the notes after them.", "structure": {"cell": {"a": 3.052, "c": 15.125}, "sites": [["Ti", "3a", 0, 0, 0], ["Mo", "3b", 0, 0, 0.5], ["C", "6c", 0, 0, 0.2511]], "relaxed_in": "r²SCAN", "starting_structure": "a calculated one from the Materials Project"}, "values": {"sites": {"Ti": {"Vzz_1e21_V_per_m2": 1.85, "asymmetry": 0.0, "Vzz_axis": "along c", "isotope": "49Ti", "quadrupole_coupling_size_MHz": 11.1, "highest_NQR_line_MHz": 2.37}, "Mo": {"Vzz_1e21_V_per_m2": -5.58, "asymmetry": 0.0, "isotope": "95Mo", "quadrupole_coupling_size_MHz": 2.97, "highest_NQR_line_MHz": 0.891}, "C": {"Vzz_1e21_V_per_m2": -0.25, "asymmetry": 0.0}}}, "ground_state": {"method": "r²SCAN", "program": "dft", "energy_above_hull_meV_per_atom": 109, "magnetic_order": "none"}, "notes_on_the_results": {"notes": ["At Mo and C, a coarser mesh of k-points may change the gradient by up to a quarter, or by 0.04 × 10²¹ V/m² where it is small.", "The remaining notes are on the crystal's structure and ground state.", "The crystal lies 109 meV per atom above another structure of this formula, one from our own calculations in space group P6_3/mmc."]}, "run_times": {"this_property": ["r²SCAN single point with electric field gradients (4 atoms, 27,436 k-points): 11 s on 16 vCPUs (AMD EPYC).", "r²SCAN single point with electric field gradients (4 atoms, 10,976 k-points): 18 s on 4 vCPUs (AMD EPYC).", "Together these used 4.1 vCPU-minutes."]}}